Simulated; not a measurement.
{"series": "dissociative adsorption, as the reaction changes (crystal: GaAs; face: (001)-c(4×4)α; cover of the other sites: none; at the two atoms of one dimer (bare Ga and bare As))", "what_changes": "the reaction", "about": "These values are gathered from the members' own records, and the series may have further members that aren't given here. A pair of members is compared in the methods that have both. The methods disagree on it if two put it in opposite orders, each by more than any stated margin, and it's otherwise too close to tell if one is within that margin. Signs are counted likewise. A percentage is null where the mean size is within the margin. Agreement between methods doesn't show that they're right.", "quantities": [{"quantity": "the barrier from the lowest earlier minimum on the surface to the saddle, in eV"}, {"quantity": "the largest rise on the whole way from the reactants to the products, any desorption included, in eV"}, {"quantity": "the saddle's energy from the gas, in eV"}, {"quantity": "the adsorption energy, in eV", "methods_and_checks": ["Plane-wave PAW DFT on slabs in the DFT code, with no zero-point terms. A learned potential proposed the structures, r²SCAN+rVV10 converged them, and any other method is a single point on those. This sort of step missed our check against measurements. Against 3 measured activation energies of hydrides' and HCl's sticking on Si(001) and Ge(001), with zero-point terms added and the lowest of our mechanisms for each, r²SCAN+rVV10 was off by 0.33 eV on average (98% of their mean size), and too low in each. On the same structures the error was 0.26 eV (77%) in HSE06-D3(BJ), 0.21 eV (62%) in rev-vdW-DF2, 0.19 eV (57%) in RPBE. An apparent activation energy of sticking is only a rough measure of the saddle's energy from the gas. RPBE has no dispersion term, so can put a state that dispersion binds, as it does a large adsorbed molecule, far too high. The methods' agreement is therefore also counted without it."], "members": [{"member": "Al(CH₃)₃(g) → Al(CH₃)₂* + CH₃*", "r²SCAN+rVV10": -0.97, "HSE06-D3(BJ)": -1.11, "rev-vdW-DF2": -0.7, "RPBE": 0.05}, {"member": "AsH₂C(CH₃)₃(g) → AsHC(CH₃)₃* + H*", "r²SCAN+rVV10": -1.14, "HSE06-D3(BJ)": -1.37, "rev-vdW-DF2": -0.91, "RPBE": -0.16}, {"member": "AsH₃(g) → AsH₂* + H*", "r²SCAN+rVV10": -0.64, "HSE06-D3(BJ)": -0.8, "rev-vdW-DF2": -0.48, "RPBE": -0.12}, {"member": "CBr₄(g) → CBr₃* + Br*", "note": "Its own record lists a doubt. One of its states has partly filled levels, and so no true spin state.", "r²SCAN+rVV10": -0.83, "HSE06-D3(BJ)": -0.99, "rev-vdW-DF2": -0.71, "RPBE": 0.19}, {"member": "CCl₄(g) → CCl₃* + Cl*", "r²SCAN+rVV10": -0.62, "HSE06-D3(BJ)": -0.72, "rev-vdW-DF2": -0.51, "RPBE": 0.26}, {"member": "Ga(CH₃)₃(g) → Ga(CH₃)₂* + CH₃*", "r²SCAN+rVV10": -0.55, "HSE06-D3(BJ)": -0.71, "rev-vdW-DF2": -0.47, "RPBE": 0.16}, {"member": "Ga(C₂H₅)₃(g) → Ga(C₂H₅)₂* + C₂H₅*", "r²SCAN+rVV10": -0.93, "HSE06-D3(BJ)": -1.11, "rev-vdW-DF2": -0.7, "RPBE": 0.68}, {"member": "GaCl₃(g) → GaCl₂* + Cl*", "r²SCAN+rVV10": -1.41, "HSE06-D3(BJ)": -1.59, "rev-vdW-DF2": -1.24, "RPBE": -0.33}, {"member": "H₂O(g) → OH* + H*", "r²SCAN+rVV10": -0.73, "HSE06-D3(BJ)": -0.68, "rev-vdW-DF2": -0.55, "RPBE": -0.26}, {"member": "H₂S(g) → SH* + H*", "r²SCAN+rVV10": -0.67, "HSE06-D3(BJ)": -0.73, "rev-vdW-DF2": -0.54, "RPBE": -0.2}, {"member": "In(CH₃)₃(g) → In(CH₃)₂* + CH₃*", "note": "Its own record lists a doubt. A deeper minimum, in which a bond had already parted, isn't counted.", "r²SCAN+rVV10": -0.59, "HSE06-D3(BJ)": -0.76, "rev-vdW-DF2": -0.5, "RPBE": 0.14}, {"member": "PH₂C(CH₃)₃(g) → PHC(CH₃)₃* + H*", "r²SCAN+rVV10": -1.35, "HSE06-D3(BJ)": -1.53, "rev-vdW-DF2": -1.11, "RPBE": -0.32}, {"member": "PH₃(g) → PH₂* + H*", "r²SCAN+rVV10": -0.8, "HSE06-D3(BJ)": -0.91, "rev-vdW-DF2": -0.63, "RPBE": -0.26}, {"member": "Sb(CH₃)₃(g) → Sb(CH₃)₂* + CH₃*", "note": "Its own record lists a doubt. One of its states has partly filled levels, and so no true spin state. Its reaction energy is for the product in which Sb(CH₃)₂ goes to the As atom and CH₃ to the Ga atom, and its other values are for a path on which Sb(CH₃)₂ goes to the Ga atom and CH₃ to the As atom.", "r²SCAN+rVV10": -1.19, "HSE06-D3(BJ)": -1.47, "rev-vdW-DF2": -0.96, "RPBE": -0.32}, {"member": "SiH₄(g) → SiH₃* + H*", "r²SCAN+rVV10": -0.34, "HSE06-D3(BJ)": -0.46, "rev-vdW-DF2": -0.27, "RPBE": 0.13}, {"member": "Si₂H₆(g) → SiH₃* + SiH₃*", "r²SCAN+rVV10": -0.54, "HSE06-D3(BJ)": -0.76, "rev-vdW-DF2": -0.44, "RPBE": 0.28}, {"member": "Zn(CH₃)₂(g) → ZnCH₃* + CH₃*", "note": "Its own record lists a doubt. Its reaction energy is for the product in which ZnCH₃ goes to the As atom and CH₃ to the Ga atom, and its other values are for a path on which ZnCH₃ goes to the Ga atom and CH₃ to the As atom.", "r²SCAN+rVV10": -0.47, "HSE06-D3(BJ)": -0.62, "rev-vdW-DF2": -0.33, "RPBE": 0.38}, {"member": "Zn(C₂H₅)₂(g) → ZnC₂H₅* + C₂H₅*", "note": "Its own record lists a doubt.", "r²SCAN+rVV10": -0.8, "HSE06-D3(BJ)": -0.9, "rev-vdW-DF2": -0.47, "RPBE": 0.38}], "agreement": {"margin": 0.03, "all methods but RPBE": {"on_each_member's_sign": {"agree": 18, "disagree": 0}, "on_each_pair's_order": {"agree": 120, "disagree": 10, "too_close_to_tell": 23}}, "all methods": {"on_each_member's_sign": {"agree": 8, "disagree": 10}, "on_each_pair's_order": {"agree": 85, "disagree": 45, "too_close_to_tell": 23}}, "HSE06-D3(BJ) against r²SCAN+rVV10": {"on_each_member's_sign": {"agree": 18, "disagree": 0}, "on_each_pair's_order": {"agree": 132, "disagree": 6, "too_close_to_tell": 15}, "mean_difference": -0.147, "mean_absolute_difference_as_percent_of_the_mean_size": 18.9, "mean_absolute_difference_in_changes_between_members_as_percent_of_their_mean_size": 22.2}, "rev-vdW-DF2 against r²SCAN+rVV10": {"on_each_member's_sign": {"agree": 18, "disagree": 0}, "on_each_pair's_order": {"agree": 131, "disagree": 3, "too_close_to_tell": 19}, "mean_difference": 0.169, "mean_absolute_difference_as_percent_of_the_mean_size": 20.9, "mean_absolute_difference_in_changes_between_members_as_percent_of_their_mean_size": 24.1}, "RPBE against r²SCAN+rVV10": {"on_each_member's_sign": {"agree": 8, "disagree": 10}, "on_each_pair's_order": {"agree": 100, "disagree": 36, "too_close_to_tell": 17}, "mean_difference": 0.847, "mean_absolute_difference_as_percent_of_the_mean_size": 104.7, "mean_absolute_difference_in_changes_between_members_as_percent_of_their_mean_size": 96.6}}}, {"quantity": "the reaction energy, in eV", "methods_and_checks": ["Plane-wave PAW DFT on slabs in the DFT code, with no zero-point terms. A learned potential proposed the structures, r²SCAN+rVV10 converged them, and any other method is a single point on those. This sort of step missed our check against measurements. Against 3 measured activation energies of hydrides' and HCl's sticking on Si(001) and Ge(001), with zero-point terms added and the lowest of our mechanisms for each, r²SCAN+rVV10 was off by 0.33 eV on average (98% of their mean size), and too low in each. On the same structures the error was 0.26 eV (77%) in HSE06-D3(BJ), 0.21 eV (62%) in rev-vdW-DF2, 0.19 eV (57%) in RPBE. An apparent activation energy of sticking is only a rough measure of the saddle's energy from the gas. RPBE has no dispersion term, so can put a state that dispersion binds, as it does a large adsorbed molecule, far too high. The methods' agreement is therefore also counted without it."], "members": [{"member": "Al(CH₃)₃(g) → Al(CH₃)₂* + CH₃*", "r²SCAN+rVV10": -1.26, "HSE06-D3(BJ)": -1.48, "rev-vdW-DF2": -1.03, "RPBE": -0.25}, {"member": "AsH₂C(CH₃)₃(g) → AsHC(CH₃)₃* + H*", "r²SCAN+rVV10": -0.89, "HSE06-D3(BJ)": -1.11, "rev-vdW-DF2": -0.69, "RPBE": 0.09}, {"member": "AsH₃(g) → AsH₂* + H*", "r²SCAN+rVV10": -0.65, "HSE06-D3(BJ)": -0.8, "rev-vdW-DF2": -0.49, "RPBE": -0.16}, {"member": "CBr₄(g) → CBr₃* + Br*", "note": "Its own record lists a doubt. One of its states has partly filled levels, and so no true spin state.", "r²SCAN+rVV10": -2.1, "HSE06-D3(BJ)": -2.41, "rev-vdW-DF2": -1.83, "RPBE": -0.81}, {"member": "CCl₄(g) → CCl₃* + Cl*", "r²SCAN+rVV10": -1.9, "HSE06-D3(BJ)": -2.07, "rev-vdW-DF2": -1.64, "RPBE": -0.78}, {"member": "Ga(CH₃)₃(g) → Ga(CH₃)₂* + CH₃*", "r²SCAN+rVV10": -1.38, "HSE06-D3(BJ)": -1.59, "rev-vdW-DF2": -1.14, "RPBE": -0.35}, {"member": "Ga(C₂H₅)₃(g) → Ga(C₂H₅)₂* + C₂H₅*", "r²SCAN+rVV10": -1.69, "HSE06-D3(BJ)": -1.97, "rev-vdW-DF2": -1.46, "RPBE": -0.37}, {"member": "GaCl₃(g) → GaCl₂* + Cl*", "r²SCAN+rVV10": -1.09, "HSE06-D3(BJ)": -1.27, "rev-vdW-DF2": -0.93, "RPBE": -0.12}, {"member": "H₂O(g) → OH* + H*", "r²SCAN+rVV10": -0.33, "HSE06-D3(BJ)": -0.26, "rev-vdW-DF2": -0.12, "RPBE": 0.15}, {"member": "H₂S(g) → SH* + H*", "r²SCAN+rVV10": -0.77, "HSE06-D3(BJ)": -0.84, "rev-vdW-DF2": -0.57, "RPBE": -0.27}, {"member": "In(CH₃)₃(g) → In(CH₃)₂* + CH₃*", "note": "Its own record lists a doubt. A deeper minimum, in which a bond had already parted, isn't counted.", "r²SCAN+rVV10": -1.88, "HSE06-D3(BJ)": -2.08, "rev-vdW-DF2": -1.58, "RPBE": -0.67}, {"member": "PH₂C(CH₃)₃(g) → PHC(CH₃)₃* + H*", "r²SCAN+rVV10": -0.69, "HSE06-D3(BJ)": -0.88, "rev-vdW-DF2": -0.49, "RPBE": 0.28}, {"member": "PH₃(g) → PH₂* + H*", "r²SCAN+rVV10": -0.47, "HSE06-D3(BJ)": -0.59, "rev-vdW-DF2": -0.3, "RPBE": 0.01}, {"member": "Sb(CH₃)₃(g) → Sb(CH₃)₂* + CH₃*", "note": "Its own record lists a doubt. One of its states has partly filled levels, and so no true spin state. Its reaction energy is for the product in which Sb(CH₃)₂ goes to the As atom and CH₃ to the Ga atom, and its other values are for a path on which Sb(CH₃)₂ goes to the Ga atom and CH₃ to the As atom.", "r²SCAN+rVV10": -1.22, "HSE06-D3(BJ)": -1.53, "rev-vdW-DF2": -1.02, "RPBE": -0.27}, {"member": "SiH₄(g) → SiH₃* + H*", "r²SCAN+rVV10": -0.53, "HSE06-D3(BJ)": -0.69, "rev-vdW-DF2": -0.34, "RPBE": 0.08}, {"member": "Si₂H₆(g) → SiH₃* + SiH₃*", "r²SCAN+rVV10": -0.9, "HSE06-D3(BJ)": -1.15, "rev-vdW-DF2": -0.74, "RPBE": -0.14}, {"member": "Zn(CH₃)₂(g) → ZnCH₃* + CH₃*", "note": "Its own record lists a doubt. Its reaction energy is for the product in which ZnCH₃ goes to the As atom and CH₃ to the Ga atom, and its other values are for a path on which ZnCH₃ goes to the Ga atom and CH₃ to the As atom.", "r²SCAN+rVV10": -1.33, "HSE06-D3(BJ)": -1.52, "rev-vdW-DF2": -1.07, "RPBE": -0.52}, {"member": "Zn(C₂H₅)₂(g) → ZnC₂H₅* + C₂H₅*", "note": "Its own record lists a doubt.", "r²SCAN+rVV10": -1.61, "HSE06-D3(BJ)": -1.84, "rev-vdW-DF2": -1.33, "RPBE": -0.51}], "agreement": {"margin": 0.03, "all methods but RPBE": {"on_each_member's_sign": {"agree": 18, "disagree": 0}, "on_each_pair's_order": {"agree": 147, "disagree": 2, "too_close_to_tell": 4}}, "all methods": {"on_each_member's_sign": {"agree": 13, "disagree": 4, "too_close_to_tell": 1}, "on_each_pair's_order": {"agree": 126, "disagree": 16, "too_close_to_tell": 11}}, "HSE06-D3(BJ) against r²SCAN+rVV10": {"on_each_member's_sign": {"agree": 18, "disagree": 0}, "on_each_pair's_order": {"agree": 148, "disagree": 2, "too_close_to_tell": 3}, "mean_difference": -0.188, "mean_absolute_difference_as_percent_of_the_mean_size": 17.1, "mean_absolute_difference_in_changes_between_members_as_percent_of_their_mean_size": 15.0}, "rev-vdW-DF2 against r²SCAN+rVV10": {"on_each_member's_sign": {"agree": 18, "disagree": 0}, "on_each_pair's_order": {"agree": 149, "disagree": 0, "too_close_to_tell": 4}, "mean_difference": 0.218, "mean_absolute_difference_as_percent_of_the_mean_size": 18.9, "mean_absolute_difference_in_changes_between_members_as_percent_of_their_mean_size": 8.0}, "RPBE against r²SCAN+rVV10": {"on_each_member's_sign": {"agree": 13, "disagree": 4, "too_close_to_tell": 1}, "on_each_pair's_order": {"agree": 128, "disagree": 14, "too_close_to_tell": 11}, "mean_difference": 0.893, "mean_absolute_difference_as_percent_of_the_mean_size": 77.7, "mean_absolute_difference_in_changes_between_members_as_percent_of_their_mean_size": 51.8}}}]}